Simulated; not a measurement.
{"material": "amorphous Hf₅₅Zr₄₅ oxide", "family": "optical oxide films and glasses", "design": {"base": "Zr", "second": "Hf", "second_percent": 55, "third": null, "third_percent": 0, "fourth": null, "fourth_percent": 0}, "nominal_atomic_percent": {"Hf": 18.33, "O": 66.67, "Zr": 15.0}, "method": "The learned potential PET-MAD-S 1.6 cooled 6 melts of about 100 atoms (starting temperature 4200 to 4400 K) at 93 to 98 K/ps, with its pressure corrected to DFT's, to 45% of their starting temperature, and then to 300 K in a few ps. r²SCAN+rVV10 then relaxed each glass's atoms and volume at 0 K. Springs kept the hot anions from pairing. So fast a quench leaves more disorder than a real glass has, and the composition may really crystallise or unmix. VASP then calculated the cells in r²SCAN+rVV10 at one k-point, without spin. A cell counts as relaxed if no force is over 0.15 eV/Å. A learned potential proposes how the ions follow a strain or a field, and directions in which it slides are pinned. That can leave one cell's modulus a fifth too high. The moduli are Voigt's averages, an upper bound. Neighbours are counted within 1.32 times the cation's usual distance to its three nearest anions, and their means are over the cations. The mean bond length averages each kind of bond's median. The formation energy is from the elements' crystals and molecules, whose runs had their own cutoff and k-meshes, with no correction. The electrons' responses are plain r²SCAN's. The spectrum is of independent electrons on a finer mesh, with the empty bands raised by HSE06's shift. Tauc's line is fitted where α is 30,000 to 200,000 per cm, and no gap is given where it ends well below the cells' lowest transitions. The index is at 633 nm, from ε∞ in a finite field, with that spectrum's dispersion.", "check_against_measurements": {"summary": "Against measurements on dense films and bulk glasses of oxides and oxynitrides, this method's mean error, and its root-mean-square error in a change, were: density 1% low and 5% (45 cases); Young's modulus 18% low and 21% (29 cases); index 1% high and 3% (34 cases); dielectric constant κ 3% low and 37% (76 cases); Tauc gap 13% low and 23% (31 cases, and 1 with no value). Over amorphous materials of all sorts, they were 1% high and 2% for 50 bond lengths, and 1% high and 13% for 53 coordination numbers. No formation energy or thermal conductivity was compared.", "properties": {"density": {"bar": "met", "least_change_taken_as_resolved": "12%"}, "Young's modulus": {"bar": "missed, with an error in a change of 21% (23% among films), against a bar of 11% and 64% for predicting no change", "least_change_taken_as_resolved": "26%"}, "refractive index": {"bar": "missed, with an error in a change of 4.1% among films, against a bar of 3.5% and 19% for predicting no change", "least_change_taken_as_resolved": "7%"}, "dielectric constant κ": {"bar": "missed, with an error in a change of 37% (45% among films), against a bar of 15% and 90% for predicting no change", "least_change_taken_as_resolved": "57%"}, "Tauc gap": {"bar": "missed, with an error in a change of 23%, against a bar of 9% and 39% for predicting no change", "least_change_taken_as_resolved": "26%"}, "mean bond length": {"bar": "missed, with an error in a change of 2.7% among films, against a bar of 2% and 22% for predicting no change", "least_change_taken_as_resolved": "4%"}, "mean coordination number": {"bar": "missed, with an error in a change of 13% (15% among films), against a bar of 10% and 69% for predicting no change", "least_change_taken_as_resolved": "17%"}}}, "known_limit": "In the comparison with measurements, five of nine films with much La or Zr had a calculated κ of 1.6 to 1.8 times the measured one, though two of LaLuO₃ had a third too little. So a rise in κ that comes from adding either may not be real.", "density_g_per_cm3": {"mean": 7.589, "standard_error": 0.072, "cells": 6}, "youngs_modulus_gpa": {"mean": 145.791, "standard_error": 5.962, "cells": 5}, "refractive_index": {"mean": 2.126, "standard_error": 0.013, "cells": 4}, "static_dielectric_constant": {"mean": 20.394, "standard_error": 0.916, "cells": 4}, "tauc_gap_ev": {"mean": 5.24, "standard_error": 0.052, "cells": 4}, "mean_coordination": {"mean": 6.435, "standard_error": 0.033, "cells": 6}, "mean_bond_length_angstrom": {"mean": 2.113, "standard_error": 0.005, "cells": 6}, "formation_energy_ev_per_atom": {"mean": -3.699, "standard_error": 0.006, "cells": 6}, "reuss_lower_bound_on_youngs_modulus_gpa": 136.812, "neighbours": {"Hf": {"O": {"number": 6.4, "median_distance_angstrom": 2.098}}, "O": {"Hf": {"number": 1.76, "median_distance_angstrom": 2.098}, "Zr": {"number": 1.458, "median_distance_angstrom": 2.13}}, "Zr": {"O": {"number": 6.478, "median_distance_angstrom": 2.13}}}, "spectrum": {"note": "Near and below the gap it includes the defect states that so fast a quench leaves.", "photon_energy_ev": [4.2, 4.7, 5.2, 5.7, 6.2, 6.7, 7.2, 7.7, 8.2], "epsilon_2": [0.0, 0.002, 0.031, 0.347, 1.311, 2.778, 4.394, 5.291, 5.711]}, "notes_on_the_results": {"remarks": ["Cell 6 gave no elastic constants. They came out unstable, which this method's noise can cause.", "HSE06's highest filled and lowest empty levels at Γ, which may be a defect's, lie 5.05, 5.36, 4.61, 4.97 eV apart in the cells. It puts the six levels on each side of the gap 1.12 eV further apart, on average, than r²SCAN does.", "Tauc's line is fitted to the cells' mean r²SCAN spectrum of independent electrons, raised by that much, where α is 30,000 to 200,000 cm⁻¹. α first reaches 10,000 cm⁻¹ at 5.40 eV and 100,000 cm⁻¹ at 6.05 eV.", "The cells' own indices are 2.135, 2.139, 2.145, 2.087, and those cells' mean density is 7.583 g/cm³."]}, "run_times": ["melt and quench on the learned potential PET-MAD-S 1.6, 6 runs (99 to 102 atoms): 3,356 to 3,917 s each on 4 vCPUs (Intel Xeon).", "r²SCAN+rVV10 relaxation in VASP, 6 runs (99 to 102 atoms): 248 to 521 s each on 16 vCPUs (AMD EPYC, Intel Xeon).", "r²SCAN response to a field in VASP, 4 runs (99 to 102 atoms): 916 to 1,158 s each on 16 vCPUs (Intel Xeon).", "r²SCAN+rVV10 force constants in VASP, 4 runs (99 to 102 atoms): 535 to 755 s each on 16 vCPUs (AMD EPYC, Intel Xeon).", "r²SCAN+rVV10 elastic constants in VASP, 5 runs (99 to 102 atoms): 975 to 1,605 s each on 16 vCPUs (AMD EPYC, Intel Xeon).", "HSE06 levels in VASP, 4 runs (99 to 102 atoms): 173 to 360 s each on 16 vCPUs (AMD EPYC, Intel Xeon).", "r²SCAN optical spectrum in VASP, 4 runs (99 to 102 atoms): 589 to 939 s each on 16 vCPUs (AMD EPYC, Intel Xeon).", "r²SCAN+rVV10 elastic constants in VASP, with no result: 1,509 s on 16 vCPUs (AMD EPYC)."]}